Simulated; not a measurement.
{"formula": "LaRuZn4", "space_group": "Pmma", "property": "relaxed structure and formation energy", "method": {"name": "r²SCAN", "program": "dft", "known_error": "On alloys and other crystals with few anions or none in our tests, it missed measured formation enthalpies by 0.05 eV per atom and volumes by 1.5% on average. Its competing phases and elements may have used any of our builds. Put on one zero, their energies agreed within 0.13 meV per atom in nine of ten, but about one magnetic run in fifty ended in another state."}, "notes": ["A learned potential took the relaxation's first steps, and DFT finished it. No distortion of lower symmetry was looked for, except any that an order of spins or orbitals brings, so the crystal may be unstable against one.", "The hull is built from a list of measured and predicted phases of these elements, in the same method. Most of those were relaxed by a learned potential and then loosely by DFT, which in a few left the potential's cell as it was.", "In our tests the cohesive energies of 22 transition metals missed by 0.4 eV per atom on average, and a compound carries its elements' errors in proportion.", "The states at the Fermi level are averaged over about 0.1 eV.", "A label such as Zn1 counts that element's sites, in the structure's order.", "The formation energy is relative to double hcp La, hcp Ru and hcp Zn.", "Our list of phases has no other structure of this formula, so none was compared."], "values": {"formation_energy_eV_per_atom": -0.276, "energy_above_hull_meV_per_atom": 43, "cohesive_energy_eV_per_atom": 2.96, "band_gap_eV": 0.0, "states_at_fermi_level_per_eV_per_atom": 0.45, "unenhanced_sommerfeld_coefficient_mJ_per_K2_per_mol_of_atoms": 1.05, "density_g_per_cm3": 7.59, "volume_Å3_per_atom": 18.28, "magnetic_order": "none", "dimensions_of_bonding": 3, "is_polar": false, "nearest_neighbours_Å": {"La–Ru": 2.47, "Ru–Zn": 2.5, "Zn–Zn": 2.65}, "neighbours": {"La": "1 Ru at 2.47 Å and 12 Zn (6 at 3.25, 4 at 3.35 and 2 at 3.39 Å)", "Ru": "1 La at 2.47 Å and 8 Zn (2 at 2.50, 4 at 2.63 and 2 at 2.69 Å)", "Zn1": "2 Ru at 2.50 Å (180° apart), 8 Zn (4 at 2.81 and 4 at 2.86 Å) and 2 La at 3.39 Å [cuboctahedron]", "Zn2": "8 Zn (2 at 2.65, 4 at 2.86 and 2 at 2.88 Å), 2 Ru at 2.69 Å and 2 La at 3.25 Å [distorted cuboctahedron]", "Zn3": "2 Ru at 2.63 Å, 6 Zn at 2.65 to 3.21 Å and 4 La (2 at 3.25 and 2 at 3.35 Å)"}, "lowest_mixture_of_other_formulas": [{"formula": "La2Ru3Zn14", "space_group": "R-3m", "share_of_atoms": 0.528, "formation_energy_eV_per_atom": -0.276, "structure_is_from": "our own calculations"}, {"formula": "LaRuZn2", "space_group": "Pnma", "share_of_atoms": 0.333, "formation_energy_eV_per_atom": -0.367, "structure_is_by_analogy": true}, {"formula": "LaZn4", "space_group": "Cmcm", "share_of_atoms": 0.139, "formation_energy_eV_per_atom": -0.372, "structure_is_from": "the Materials Project"}], "energy_above_that_mixture_meV_per_atom": 43}, "structure": {"cell": {"a": 7.934, "b": 4.108, "c": 6.731}, "sites": [["La", "2e", 0.25, 0, 0.4077], ["Ru", "2e", 0.25, 0, 0.7748], ["Zn", "2a", 0, 0, 0], ["Zn", "2f", 0.25, 0.5, 0.034], ["Zn", "4j", 0.0479, 0.5, 0.7214]], "relaxed_in": "r²SCAN", "before_relaxation": {"source": "a calculated one from the Alexandria database", "space_group": "Pmma", "cell": {"a": 8.044, "b": 4.109, "c": 6.813}, "sites": [["La", "2e", 0.25, 0, 0.4022], ["Ru", "2e", 0.25, 0, 0.7755], ["Zn", "2a", 0, 0, 0], ["Zn", "2f", 0.25, 0.5, 0.035], ["Zn", "4j", 0.0481, 0.5, 0.713]]}}, "notes_on_the_results": {"notes": ["No lower state came from starting with parallel or opposed spins."]}, "run_times": {"relaxation_and_ground_state": ["The learned potential PET-MAD, first guess at the structure, which DFT may not use (12 atoms): 11 s on 4 vCPUs (AMD EPYC).", "r²SCAN single point, 6 runs (12 atoms): from 14 s (144 k-points, light settings) to 39 s (144 k-points, spin-polarised, light settings) on 4 vCPUs (AMD EPYC), summing to 2.5 min.", "r²SCAN single point, 5 runs: from 10 s to 15 s (both of those: 24 atoms, 72 k-points, spin-polarised, light settings) on 16 vCPUs (AMD EPYC), summing to 64 s.", "r²SCAN relaxation, 2 runs (12 atoms): 16 s (200 k-points, 7 steps) and 21 s (420 k-points, 5 steps) on 16 vCPUs (AMD EPYC).", "r²SCAN single point with band energies (12 atoms, 224 k-points, bands at 198 k-points): 14 s on 16 vCPUs (AMD EPYC).", "Together these used 41 vCPU-minutes."]}}